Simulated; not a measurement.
{"formula": "ZrNbPt4", "space_group": "C2/m", "property": "Bader charges", "method": {"name": "r²SCAN, with Bader's analysis of the density", "program": "our DFT code", "known_error": "In our tests on over 100 crystals, our DFT code's and VASP's mean charges of an element differed by 0.01 e in the median, and by about 0.3 e at most, in perchlorates, where our DFT code's match a calculation with all the electrons."}, "notes": ["A Bader charge is not an oxidation state: in a salt it's usually smaller, and in an alloy it also counts how the atoms share the space.", "Our own script averages the atoms' charges, and gives any maximum of the density on a bond between two like atoms of a non-metal or metalloid to those atoms.", "Electrons between the atoms, as in an electride, count as an atom's unless the density has a maximum there.", "The values leave out spin–orbit coupling."], "structure": {"cell": {"a": 9.205, "b": 3.445, "c": 6.872, "beta": 111.84}, "sites": [["Zr", "2a", 0, 0, 0], ["Nb", "2c", 0, 0, 0.5], ["Pt", "4i", 0.3371, 0, 0.1799], ["Pt", "4i", 0.3406, 0, 0.6603]], "relaxed_in": "r²SCAN", "starting_structure": "a calculated one from the Alexandria database"}, "values": {"mean_charges_e": {"Zr": 1.91, "Nb": 1.69, "Pt": -0.9}, "mean_basin_volumes_Å3": {"Zr": 12.0, "Nb": 12.0, "Pt": 19.3}}, "ground_state": {"method": "r²SCAN", "program": "our DFT code", "energy_above_hull_meV_per_atom": 55, "magnetic_order": "none"}, "run_times": {"this_property": ["Our DFT code, r²SCAN single point with Bader charges (6 atoms, 945 k-points): 51 s on 4 vCPUs (Intel Xeon)."]}}